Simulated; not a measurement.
{"formula": "Sr3Al2P4", "space_group": "Pnnm", "property": "lattice thermal conductivity", "of": {"temperature_K": 300}, "method": {"name": "the phonons' Boltzmann equation with three-phonon, four-phonon and isotope scattering, and wave-like tunnelling between branches, on forces from r²SCAN+rVV10", "program": "The DFT code, phono3py 4.13 and FourPhonon 1.3, with our own scripts for the force constants", "known_error": "In our test of r²SCAN near 300 K on 44 crystals that are bonded in three dimensions, it lay typically 13% above single crystals' measured values and 50% above polycrystals', and one in ten was off by a factor of 2."}, "notes": ["The crystal is taken as perfectly ordered, and any mixing of its elements on one kind of site, as in a solid solution, would usually lower the conductivity, and greatly if their masses differ widely.", "The conductivity is a mean over directions, for the perfect lattice as it is at 0 K, whether or not that survives to this temperature.", "The force constants were fitted to the forces in 78 randomly displaced supercells, with Born charges found by perturbation theory with r²SCAN.", "The strongest bonds set the cubic forces' share, which says little of a loosely held atom.", "The carriers' medians are weighted by the heat that each mode carries, and that of the free path needn't be the product of the other two. These medians follow whichever modes still carry the heat, so more scattering can raise them.", "The carriers' speed along a direction is only its part that way, and the figures that name no direction are of the mean.", "Branches are counted from the lowest at each wavevector.", "The phonons' mesh has 405 wavevectors, and a listed mode's share of the heat is that of all its equivalent wavevectors together. The modes nearest Γ also stand for the longer waves that the mesh misses, so their shares, and those of the lowest frequencies, depend on the mesh.", "Tunnelling between branches is in the conductivity, and is left out of the shares of the heat and of the medians.", "An element's sites are numbered in the order in which the structure lists them.", "Wavevectors q are in the reciprocal axes of the conventional cell."], "caution": "The crystal's structure or ground state is in some doubt; see the notes after the results.", "structure": {"cell": {"a": 6.997, "b": 15.766, "c": 4.081}, "sites": [["Sr", "2a", 0, 0, 0], ["Sr", "4g", 0.3006, 0.2038, 0], ["Al", "4g", 0.1176, 0.421, 0], ["P", "4g", 0.2203, 0.5649, 0], ["P", "4g", 0.2718, 0.8446, 0]], "relaxed_in": "r²SCAN+rVV10", "starting_structure": "a guess, made by putting other elements into another crystal's structure, and relaxing or resizing it with learned potentials"}, "values": {"conductivity_W_per_m_K": 4.5, "conductivity_by_axis_W_per_m_K": {"a": 3.2, "b": 3.0, "c": 7.2}, "isotopically_pure_conductivity_W_per_m_K": 4.5, "conductivity_in_100_nm_grains_W_per_m_K": 2.8, "conductivity_by_axis_within_one_100_nm_grain_W_per_m_K": {"a": 1.9, "b": 1.9, "c": 4.6}, "frequency_below_which_heat_is_carried_in_100_nm_grains_cm-1": {"50%": 73, "90%": 221}, "percent_of_heat_by_the_lowest_three_branches_in_100_nm_grains": 38, "lattice_thermal_diffusivity_mm2_per_s": 3.0, "isochoric_heat_capacity_MJ_per_m3_K": 1.5, "heat_carriers": {"median_free_path_nm": 44, "median_speed_km_per_s": 2.7, "median_lifetime_ps": 14, "percent_of_heat_capacity_that_carries_half_the_heat": 0.74}, "heat_carriers_along_the_best_direction": {"median_speed_km_per_s": 2.2, "median_lifetime_ps": 12, "percent_of_heat_capacity_that_carries_half_the_heat": 0.69}, "heat_carriers_along_the_worst_direction": {"median_speed_km_per_s": 2.4, "median_lifetime_ps": 15, "percent_of_heat_capacity_that_carries_half_the_heat": 0.25}, "frequency_below_which_heat_is_carried_cm-1": {"50%": 52, "90%": 185}, "percent_of_heat_by_frequency_cm-1": {"0 to 25": 14, "25 to 50": 35, "50 to 75": 20, "75 to 100": 11, "100 to 125": 4, "125 to 150": 2, "150 to 175": 3, "175 to 200": 3, "200 to 225": 2, "225 to 250": 2, "over 250": 4}, "percent_of_heat_by_branch": {"1": 17, "2": 17, "3": 22, "4": 9, "5": 7, "6": 2, "7 to 54": 26}, "modes_that_carry_the_most_heat": [{"branch": 3, "at": "q = (0, 0, 1/15)", "equivalent_wavevectors": 2, "frequency_cm-1": 33, "speed_km_per_s": 5.9, "lifetime_ps": 130, "percent_of_heat": 8.0}, {"branch": 3, "at": "q = (1/9, 0, 1/15)", "equivalent_wavevectors": 4, "frequency_cm-1": 42, "speed_km_per_s": 5.5, "lifetime_ps": 38, "percent_of_heat": 3.5}, {"branch": 2, "at": "q = (1/9, 0, 0)", "equivalent_wavevectors": 2, "frequency_cm-1": 18, "speed_km_per_s": 3.4, "lifetime_ps": 140, "percent_of_heat": 2.7}, {"branch": 3, "at": "q = (1/9, 0, 0)", "equivalent_wavevectors": 2, "frequency_cm-1": 22, "speed_km_per_s": 4.0, "lifetime_ps": 91, "percent_of_heat": 2.5}, {"branch": 1, "at": "q = (0, 0, 1/15)", "equivalent_wavevectors": 2, "frequency_cm-1": 19, "speed_km_per_s": 3.4, "lifetime_ps": 120, "percent_of_heat": 2.4}, {"branch": 2, "at": "q = (0, 1/3, 1/15)", "equivalent_wavevectors": 4, "frequency_cm-1": 31, "speed_km_per_s": 3.3, "lifetime_ps": 52, "percent_of_heat": 2.1}, {"branch": 4, "at": "q = (1/9, 1/3, 0)", "equivalent_wavevectors": 4, "frequency_cm-1": 49, "speed_km_per_s": 4.6, "lifetime_ps": 26, "percent_of_heat": 2.1}, {"branch": 2, "at": "q = (1/9, 1/3, 1/15)", "equivalent_wavevectors": 8, "frequency_cm-1": 35, "speed_km_per_s": 3.1, "lifetime_ps": 34, "percent_of_heat": 2.0}], "heat_capacity_weighted_anharmonic_linewidth_percent_of_frequency": 1.3, "cubic_forces_at_classical_thermal_displacements_percent_of_harmonic": 18, "four_phonon_percent_of_heat_carrying_phonons_scattering": 4, "tunnelling_percent_of_conductivity": 3}, "ground_state": {"method": "r²SCAN+rVV10", "program": "dft", "energy_above_hull_meV_per_atom": 29, "magnetic_order": "none"}, "notes_on_the_results": {"notes": ["The conductivity would be 5% higher without four-phonon scattering, and 2% lower in the relaxation-time approximation.", "Our own correction for the longest sound waves, which phono3py's mesh samples poorly, gives 14% of the conductivity.", "The grains' walls are taken to scatter every phonon. The conductivity in grains includes 0.14 W/(m K) of tunnelling, which was calculated again with the walls' scattering added to the modes' widths. The values by axis within one grain include tunnelling.", "Tunnelling isn't calculated again for the mean values without four-phonon scattering and with one isotope of each element, but is held at 0.14 W/(m K).", "By the fitted force constants, the lowest optical mode at Γ is 57 cm⁻¹, moving the atoms mostly along a, with 47% of its kinetic energy on Sr (38% on Sr1), 35% on P (21% on P1 and 14% on P2) and 17% on Al; and the lowest mode of the waves that double the cell, at q = (0, 1/2, 0), is 32 cm⁻¹, moving the atoms mostly along a, with 62% of its kinetic energy on Sr (41% on Sr2 and 21% on Sr1), 26% on P (14% on P1 and 13% on P2) and 12% on Al. Under 40 cm⁻¹ the fit can be off by tens of cm⁻¹, and can hide a weak instability. A mode can be low because its atoms are heavy, so these shares needn't show which atom is held most loosely.", "A separate calculation of its harmonic spectrum, by frozen waves, found no imaginary mode at its own wavevectors.", "The remaining notes are on the crystal's structure and ground state.", "The crystal lies 29 meV per atom above another structure of this formula, one from the Materials Project in space group C2/c.", "At its size, the gap in r²SCAN+rVV10 is typically 20 to 40% too narrow, by our tests, and can be under half the real one."]}, "run_times": {"this_property": ["Drawing of randomly displaced supercells: 1 s on 4 vCPUs (AMD EPYC).", "r²SCAN+rVV10 single point, 82 runs: from 6 s (54 atoms, 4 k-points) to 85 s (90 atoms, 12 k-points) on 16 vCPUs, summing to 24 min.", "r²SCAN DFPT permittivity and Born charges with their ground state (18 atoms, 48 k-points, 416-point k-mesh for the density and further k-points of its own for the field's response): 2.3 min on 16 vCPUs (Intel Xeon).", "phono3py and FourPhonon, phonon Boltzmann transport with three-phonon scattering and randomly sampled four-phonon processes, after a fit of force constants to given forces (18 atoms, 405 three-phonon q-points): 3.5 min on 16 vCPUs (AMD EPYC).", "Together these used 7.9 vCPU-hours."]}}